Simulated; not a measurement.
{"formula": "YAg4Si2", "space_group": "Cmmm", "property": "optical response and colour of a metal", "method": {"name": "r²SCAN", "program": "dft", "known_error": "In our tests on 21 metals, its reflectance near 633 nm missed the measured one by 4 percentage points in the median, but by 19 to 28 in copper, TiN and AuAl₂, and in an earlier test by 38 in VN."}, "notes": ["The spectrum is that of independent particles, without local fields or spin–orbit coupling. The free electrons' damping isn't calculated, but taken as 0.1 eV. The transitions between bands are smeared by 0.1 eV, and their lifetimes, which would smooth peaks and dips, are left out.", "A reflectance is a flat surface's at normal incidence, and the colour is that of its mirror reflection in daylight. They and ε are means over polarisations. The film is free-standing and has that mean ε, and the sunlight is AM1.5G. The sphere is far smaller than the wavelength, and a value for a range is a mean over photon energy.", "r²SCAN puts the filled d bands of Ag too high, so any transitions from them begin too low, in a true metal by some tenths of an eV.", "The lowest plasmon is taken as the first energy at which ε₁ rises through zero with an ε₂ under 2, or under 5 if that zero is sharp. The strongest peak of energy loss can lie far higher. Over 8 eV ε₁ often grazes zero, so the plasmon can be many eV wide, and another zero could have counted. Its energy hasn't been tested against measurement."], "values": {"unscreened_plasma_energy_of_free_electrons_eV": 5.08, "least_unscreened_plasma_energy_over_polarisations_eV": 4.55, "polarisation_of_plasmon_and_onset": "along a", "lowest_plasmon_eV": 12.17, "interband_onset_eV": null, "reflectance_percent": {"450 nm": 45, "550 nm": 46, "633 nm": 56, "650 nm": 58}, "permittivity_at_633_nm": {"ε1": -4.5, "ε2": 10}, "interband_ε2": {"0.5 eV": 76, "0.75 eV": 39, "1 eV": 31, "1.25 eV": 20, "1.5 eV": 14, "2 eV": 9.9, "3 eV": 11, "5 eV": 7.0}, "plasmonic_quality_−ε1/ε2_at_633_nm": 0.43, "colour_CIELAB": {"L*": 74, "a*": 7, "b*": 3, "C*": 7}, "sunlight_absorbed_by_an_opaque_piece_percent": 38, "daylight_through_a_10_nm_film_percent": 39, "width_of_hyperbolic_range_eV": 0.0, "absorption_of_a_small_sphere_in_water_um2_per_um3": {"400 to 700 nm": 22, "700 to 1350 nm": 5.7}, "mean_interband_ε2_from_800_to_2500_nm": 32}, "structure": {"cell": {"a": 4.123, "b": 14.852, "c": 4.132}, "sites": [["Y", "2a", 0, 0, 0], ["Ag", "4i", 0, 0.3212, 0], ["Ag", "4j", 0, 0.1789, 0.5], ["Si", "4j", 0, 0.423, 0.5]], "relaxed_in": "r²SCAN", "starting_structure": "a calculated one, made by putting other elements into a structure from the Materials Project or the Crystallography Open Database and relaxing it with the learned potential PET-OMat"}, "ground_state": {"method": "r²SCAN", "program": "dft", "energy_above_hull_meV_per_atom": 25, "magnetic_order": "none"}, "notes_on_the_results": {"notes": ["The free electrons' plasma energy is 5.08 eV (5.4 along a, 5.3 along b and 4.5 along c). The plasmon is given for light polarised along a, where the crystal conducts best. That polarisation's ε₁ first rises through zero at 2.36 eV, but with an ε₂ of 8.8 that is too damped to count as a plasmon. The lowest zero that is sharp, or has little loss, is the plasmon at 12.17 eV.", "Up to 8 eV, the mean ε₂ of the transitions between bands has a local peak of 12 at 2.8 eV. For light polarised along a, the ε₂ of the transitions between bands is already over 1 at 0.3 eV, the lowest energy that is looked at, so no onset is given. A clear window, in which it stays under 1 just above the plasmon, is looked for only where the plasmon lies under 5 eV.", "At 633 nm, by axis, ε is −4.9 + 10i along a, −7.8 + 7.9i along b and −0.73 + 13i along c. Depending on the polarisation, it reflects 55% along a, 65% along b and 48% along c, a contrast of 17 points.", "The absorption of a small sphere of it in water has no strong, clear peak between 0.5 and 5 eV, but rises to 74 μm² per μm³ by 5 eV. The sphere's plasmon needs ε₁ near −3.5 and a small ε₂.", "From 2.03 eV to 4.36 eV, ε₁ is negative for one polarisation and positive for another. But to count as hyperbolic it has to be larger in size than ε₂ in both, and no such range is 0.05 eV wide. Within that stretch it comes nearest at 2.36 eV, where ε is 0.00 + 8.8i along a, −2.7 + 9.0i along b and 3.1 + 14i along c."]}, "run_times": {"this_property": ["r²SCAN single point with independent-particle optics (7 atoms, 540 k-points, 270-point k-mesh for the optics, 92 bands, k·p interpolation between the k-points): 66 s on 4 vCPUs (AMD EPYC)."]}}